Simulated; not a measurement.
{"formula": "HfCo", "space_group": "Pm-3m", "property": "the formation energy and the cohesive energy", "method": {"name": "the RPA on formation and cohesion, starting from the crystal as relaxed in r²SCAN", "program": "VASP 6.6.1", "as_run": ["VASP calculated the energy by the RPA, with exact exchange, on r²SCAN's orbitals, for the structure that r²SCAN relaxed, and moved no atom."], "by_quantity": ["formation energy: RPA; from ferromagnetic hcp Co", "cohesive energy: RPA"], "in_general": "Exact exchange plus correlation in the random-phase approximation (RPA), on r²SCAN's orbitals, for the relaxed crystal, its elements and most free atoms, without vibrations. It takes metals and magnets. In our tests it missed 41 measured formation enthalpies by 0.05 eV per atom on average, and r²SCAN by 0.07. Twelve light insulators' cohesive energies were 0.1 to 0.4 eV per atom below the measurements in Goldzak et al. (2022). VASP gives the exchange and correlation energies. In a second check, our DFT code repeats them for the crystal and most elements, but no free atom. Our own scripts combine and extrapolate runs with several cutoffs, k-meshes, boxes and frozen cores.", "caveats": ["In our two tests on magnetic alloys the RPA was no surer than r²SCAN: both came within 0.02 eV per atom of CoPt's measured formation enthalpy, and bound FePt about 0.1 too strongly.", "The error is judged from the changes with the k-mesh and from tests against a second program. The cohesive energy's error also has an allowance for the free atoms, which is largest, and partly a guess, for an open d shell. Both errors leave out the RPA's own error.", "The RPA's orbitals, r²SCAN's and not PBEsol's, were chosen here partly because they matched measured energies and volumes slightly better, in tests that may have included this crystal."]}, "notes": ["VASP calculated the energy by the RPA, with exact exchange, on r²SCAN's orbitals, for the structure that r²SCAN relaxed, and moved no atom.", "In our two tests on magnetic alloys the RPA was no surer than r²SCAN: both came within 0.02 eV per atom of CoPt's measured formation enthalpy, and bound FePt about 0.1 too strongly.", "The energy of HfCo is raised by an estimated 0.03 eV per atom, in step with its pure elements' when their magnetism is taken from PBEsol's orbitals, which give truer moments.", "Each code has its own such shift, which cancels in a formation energy as far as the atoms keep their elements' moments.", "The error is judged from the changes with the k-mesh and from tests against a second program. The cohesive energy's error also has an allowance for the free atoms, which is largest, and partly a guess, for an open d shell. Both errors leave out the RPA's own error. The calculations went as far as 216 k-points for HfCo, with reduced cutoffs on the finest mesh."], "values": {"formation_energy_by_the_RPA_in_eV_per_atom": "-0.32 (from ferromagnetic hcp Co)", "cohesive_energy_by_the_RPA_in_eV_per_atom": 5.61}, "structure": {"cell": {"a": 3.169}, "sites": [["Hf", "1a", 0, 0, 0], ["Co", "1b", 0.5, 0.5, 0.5]], "relaxed_in": "r²SCAN", "starting_structure": "a measured one from the Crystallography Open Database"}, "notes_on_the_results": {"notes": ["Formation energy by the RPA: −0.32 ± 0.05 eV per atom, from hcp Hf (space group P6_3/mmc) and ferromagnetic hcp Co (space group P6_3/mmc), whose energies were found beforehand. r²SCAN makes the moments of metallic Co too large, so the magnetic part of its energy is the RPA's on PBEsol's orbitals, which in VASP raises the metal's energy by 0.09 eV for each Co atom. Solid Hf and Co are as r²SCAN+rVV10 relaxed them.", "r²SCAN itself gives a formation energy of −0.412 eV per atom, from ferromagnetic fcc Co (space group Fm-3m, lower in r²SCAN than its usual form). From the RPA's forms of the elements it would give about −0.43.", "Cohesive energy by the RPA: 5.61 ± 0.33 eV per atom, from free atoms, without zero-point motion. For comparison, it gives 6.3 ± 0.3 for hcp Hf and 4.2 ± 0.6 for ferromagnetic hcp Co, in eV per atom.", "r²SCAN itself gives a cohesive energy of 5.96 eV per atom. All of these leave out spin–orbit coupling, which lowers a free atom of Hf, whose shell is open. That alone would make a measured cohesive energy lower.", "HfCo was run with spin, in the magnetic order that it was relaxed in, and r²SCAN's orbitals give it up to 1.4 μB on an atom."], "on_the_method": {"uncertainty_of_the_calculation": {"formation energy": "0.05 eV per atom", "cohesive energy": "0.33 eV per atom"}}}, "run_times": {"this_calculation": ["Choice of k-meshes: 1 s on 4 vCPUs (AMD EPYC).", "VASP, r²SCAN ground state, 2 runs (2 atoms, spin-polarised): 30 s (4×4×4 k-mesh) and 2.0 min (18×18×18 k-mesh) on 16 vCPUs (AMD EPYC).", "VASP, RPA@r²SCAN total energy with its ground state (2 atoms, 4×4×4 k-mesh, 460 eV cutoff, all bands, 307 eV response cutoff, spin-polarised): 6.8 min on 32 vCPUs (AMD EPYC).", "VASP, RPA@r²SCAN total energy at reduced cutoffs with its ground state, 2 runs (2 atoms, 380 eV cutoff, bands to 220 eV, 150 eV response cutoff, spin-polarised): 2.0 min (4×4×4 k-mesh) and 2.9 min (5×5×5 k-mesh) on 16 vCPUs (AMD EPYC).", "VASP, RPA@r²SCAN total energy at reduced cutoffs with its ground state (2 atoms, 6×6×6 k-mesh, 380 eV cutoff, bands to 220 eV, 150 eV response cutoff, spin-polarised): 6.1 min on 32 vCPUs (AMD EPYC).", "Together these used 8.8 vCPU-hours."]}}